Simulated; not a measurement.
{"material": "amorphous Al₇₃Si₁₄Y₁₃ oxide", "family": "silicate glasses and oxynitrides", "design": {"base": "Al", "second": "Y", "second_percent": 13, "third": "Si", "third_percent": 14, "fourth": null, "fourth_percent": 0, "nitrogen": 0}, "nominal_atomic_percent": {"Al": 28.4, "O": 61.09, "Si": 5.45, "Y": 5.06}, "method": "One cell of this glass, which learned potentials quenched from the melt and DFT then relaxed. One cell's values scatter about the glass's. Springs kept the hot anions from pairing. So fast a quench leaves more disorder than a real glass has, and the composition may really crystallise or unmix. VASP then calculated the cells in r²SCAN+rVV10 at one k-point, without spin. A cell counts as relaxed if no force is over 0.15 eV/Å. A learned potential proposes how the ions follow a strain or a field, and directions in which it slides are pinned. That can leave one cell's modulus a fifth too high. The moduli are Voigt's averages, an upper bound. Neighbours are counted within 1.32 times the cation's usual distance to its three nearest anions, and their means are over the cations. The mean bond length averages each kind of bond's median. The formation energy is from the elements' crystals and molecules, whose runs had their own cutoff and k-meshes, with no correction. The electrons' responses are plain r²SCAN's. The spectrum is of independent electrons on a finer mesh, with the empty bands raised by HSE06's shift. Tauc's line is fitted where α is 30,000 to 200,000 per cm, and no gap is given where it ends well below the cells' lowest transitions. The index is at 633 nm, from ε∞ in a finite field, with that spectrum's dispersion.", "check_against_measurements": {"summary": "Against measurements on dense films and bulk glasses of oxides and oxynitrides, this method's mean error, and its root-mean-square error in a change, were: density 1% low and 5% (45 cases); Young's modulus 18% low and 21% (29 cases); index 1% high and 3% (34 cases); dielectric constant κ 3% low and 37% (76 cases); Tauc gap 13% low and 23% (31 cases, and 1 with no value). Over amorphous materials of all sorts, they were 1% high and 2% for 50 bond lengths, and 1% high and 13% for 53 coordination numbers. No formation energy or thermal conductivity was compared.", "properties": {"density": {"bar": "met", "least_change_taken_as_resolved": "12%"}, "Young's modulus": {"bar": "missed, with an error in a change of 21% (23% among films), against a bar of 11% and 64% for predicting no change", "least_change_taken_as_resolved": "26%"}, "refractive index": {"bar": "missed, with an error in a change of 4.1% among films, against a bar of 3.5% and 19% for predicting no change", "least_change_taken_as_resolved": "7%"}, "dielectric constant κ": {"bar": "missed, with an error in a change of 37% (45% among films), against a bar of 15% and 90% for predicting no change", "least_change_taken_as_resolved": "57%"}, "Tauc gap": {"bar": "missed, with an error in a change of 23%, against a bar of 9% and 39% for predicting no change", "least_change_taken_as_resolved": "26%"}, "mean bond length": {"bar": "missed, with an error in a change of 2.7% among films, against a bar of 2% and 22% for predicting no change", "least_change_taken_as_resolved": "4%"}, "mean coordination number": {"bar": "missed, with an error in a change of 13% (15% among films), against a bar of 10% and 69% for predicting no change", "least_change_taken_as_resolved": "17%"}}}, "atoms_in_the_cell": {"Al": 28, "O": 61, "Si": 5, "Y": 6}, "density_g_per_cm3": 3.535, "youngs_modulus_gpa": 138.579, "mean_coordination": 4.897, "mean_bond_length_angstrom": 1.915, "formation_energy_ev_per_atom": -3.299, "static_dielectric_constant": 9.975, "refractive_index": 1.723, "tauc_gap_ev": 5.992, "bulk_modulus_gpa": 114.888, "shear_modulus_gpa": 53.342, "electronic_dielectric_constant": 2.919, "hse06_gap_between_levels_at_gamma_ev": 5.384, "failures": [], "structure_from_the_learned_potential": {"cubic_cell_side_angstrom": 10.429, "positions_angstrom": {"Al": [[4.48, 4.464, 7.896], [8.13, 6.819, 3.179], [9.207, 9.082, 3.952], [6.805, 0.365, 0.381], [0.695, 6.291, 7.674], [7.671, 3.462, 6.755], [10.308, 6.172, 5.313], [5.056, 5.431, 0.414], [1.125, 5.083, 2.857], [4.264, 7.647, 4.769], [2.423, 7.873, 2.184], [2.62, 4.171, 5.817], [5.94, 10.052, 2.923], [5.993, 5.676, 5.31], [2.688, 1.961, 8.303], [0.359, 3.628, 7.769], [3.875, 9.652, 7.586], [8.625, 4.1, 3.781], [4.931, 8.26, 0.31], [7.856, 6.801, 0.284], [4.03, 4.777, 3.323], [8.451, 1.369, 2.361], [1.845, 8.637, 5.257], [1.461, 2.436, 0.761], [7.931, 6.242, 7.799], [9.417, 9.455, 6.594], [7.862, 1.287, 5.29], [6.406, 8.996, 5.34]], "O": [[2.356, 9.736, 8.557], [10.251, 9.194, 2.483], [5.159, 8.887, 3.979], [0.229, 9.474, 5.353], [7.621, 8.545, 3.093], [9.056, 3.294, 7.85], [10.213, 4.879, 3.987], [6.722, 1.142, 2.08], [2.492, 2.505, 5.286], [4.425, 4.84, 6.138], [6.586, 2.198, 6.231], [3.396, 8.658, 6.175], [4.333, 0.7, 3.03], [2.95, 3.626, 7.675], [8.46, 5.9, 1.686], [8.768, 3.087, 2.343], [1.205, 7.133, 6.116], [4.85, 3.276, 3.625], [5.796, 7.348, 5.819], [0.941, 4.703, 6.432], [7.286, 10.231, 9.151], [9.027, 0.764, 6.594], [0.621, 4.913, 8.967], [3.824, 4.753, 1.546], [8.803, 8.22, 0.298], [2.134, 1.688, 2.218], [7.835, 2.412, 9.972], [8.185, 5.631, 9.439], [10.424, 2.249, 10.315], [1.306, 6.551, 1.883], [3.543, 7.362, 0.848], [2.427, 4.841, 4.045], [0.545, 9.636, 0.018], [1.25, 7.366, 9.007], [4.87, 6.141, 3.912], [5.894, 3.502, 8.356], [5.506, 1.521, 10.197], [8.735, 0.282, 0.926], [2.646, 7.743, 3.923], [6.526, 0.318, 4.569], [2.198, 10.426, 4.366], [6.012, 3.944, 0.518], [5.764, 9.528, 1.148], [9.034, 0.679, 3.898], [5.802, 9.706, 6.931], [7.436, 5.409, 4.106], [6.081, 6.872, 0.454], [8.153, 8.896, 5.599], [7.068, 5.128, 6.714], [9.555, 7.271, 4.162], [10.146, 9.356, 8.14], [2.606, 9.55, 1.83], [8.621, 3.014, 5.166], [0.948, 1.933, 7.672], [2.804, 2.34, 10.072], [4.937, 8.871, 9.04], [7.287, 7.799, 8.211], [1.027, 4.091, 1.365], [4.168, 5.471, 9.312], [3.796, 0.99, 7.328], [9.468, 6.346, 6.965]], "Si": [[6.426, 9.128, 8.316], [2.741, 0.298, 2.873], [9.697, 9.326, 1.003], [1.043, 8.992, 9.038], [6.31, 2.864, 9.755]], "Y": [[0.669, 1.35, 5.318], [2.161, 5.677, 0.007], [9.321, 1.12, 8.853], [4.518, 2.408, 1.606], [4.654, 1.675, 5.261], [9.228, 4.092, 0.303]]}}, "structure_relaxed_by_dft": {"cubic_cell_side_angstrom": 10.416, "positions_angstrom": {"Al": [[4.495, 4.475, 7.869], [8.12, 6.819, 3.17], [9.202, 9.077, 3.957], [6.796, 0.403, 0.371], [0.697, 6.275, 7.667], [7.605, 3.451, 6.791], [10.295, 6.164, 5.31], [5.038, 5.452, 0.429], [1.117, 5.073, 2.854], [4.257, 7.639, 4.767], [2.443, 7.834, 2.174], [2.609, 4.16, 5.812], [5.95, 10.033, 2.907], [5.988, 5.681, 5.289], [2.684, 1.979, 8.29], [0.322, 3.619, 7.753], [3.872, 9.64, 7.578], [8.609, 4.091, 3.794], [4.932, 8.258, 0.307], [7.857, 6.795, 0.273], [4.026, 4.773, 3.331], [8.446, 1.371, 2.362], [1.842, 8.622, 5.246], [1.452, 2.424, 0.764], [7.918, 6.239, 7.784], [9.402, 9.429, 6.595], [7.85, 1.29, 5.292], [6.398, 8.991, 5.324]], "O": [[2.365, 9.707, 8.554], [10.249, 9.191, 2.491], [5.138, 8.893, 3.975], [0.229, 9.458, 5.354], [7.608, 8.547, 3.088], [9.013, 3.278, 7.858], [10.196, 4.874, 3.989], [6.716, 1.157, 2.075], [2.476, 2.495, 5.263], [4.418, 4.862, 6.115], [6.554, 2.18, 6.221], [3.39, 8.653, 6.165], [4.331, 0.7, 3.013], [2.973, 3.623, 7.641], [8.453, 5.9, 1.68], [8.755, 3.088, 2.351], [1.209, 7.123, 6.113], [4.849, 3.274, 3.641], [5.79, 7.35, 5.807], [0.931, 4.69, 6.425], [7.273, 10.233, 9.138], [8.999, 0.748, 6.599], [0.605, 4.894, 8.955], [3.819, 4.729, 1.555], [8.819, 8.205, 0.282], [2.118, 1.66, 2.209], [7.808, 2.374, 9.988], [8.17, 5.619, 9.418], [10.403, 2.239, 10.306], [1.31, 6.532, 1.874], [3.574, 7.308, 0.852], [2.419, 4.834, 4.045], [0.558, 9.627, 0.026], [1.248, 7.34, 9.008], [4.869, 6.148, 3.889], [5.93, 3.516, 8.324], [5.472, 1.537, 10.176], [8.725, 0.277, 0.933], [2.642, 7.724, 3.917], [6.532, 0.315, 4.552], [2.194, 10.393, 4.351], [6.012, 3.966, 0.511], [5.77, 9.528, 1.136], [9.034, 0.684, 3.899], [5.787, 9.705, 6.916], [7.427, 5.411, 4.098], [6.088, 6.877, 0.436], [8.144, 8.889, 5.586], [7.052, 5.135, 6.695], [9.545, 7.266, 4.156], [10.142, 9.332, 8.133], [2.634, 9.509, 1.812], [8.592, 3.015, 5.182], [0.943, 1.938, 7.663], [2.793, 2.373, 10.055], [4.932, 8.863, 9.025], [7.293, 7.805, 8.191], [1.021, 4.07, 1.377], [4.17, 5.452, 9.299], [3.778, 0.989, 7.318], [9.454, 6.342, 6.954]], "Si": [[6.42, 9.129, 8.298], [2.743, 0.278, 2.856], [9.692, 9.317, 1.008], [1.048, 8.969, 9.035], [6.298, 2.875, 9.743]], "Y": [[0.664, 1.346, 5.308], [2.153, 5.633, 10.414], [9.306, 1.103, 8.852], [4.514, 2.419, 1.613], [4.634, 1.641, 5.247], [9.202, 4.073, 0.306]]}}, "run_times": ["melt and quench on the learned potential PET-MAD-S 1.6 (with VASP's single points, to correct its pressure), 6 runs (100 to 103 atoms): 3,390 to 5,311 s each on 4 vCPUs (AMD EPYC, Intel Xeon).", "r²SCAN+rVV10 relaxation in VASP, 6 runs (100 to 103 atoms): 215 to 332 s each on 16 vCPUs (AMD EPYC, Intel Xeon).", "r²SCAN response to a field in VASP, 4 runs (100 to 103 atoms): 648 to 1,501 s each on 16 vCPUs (AMD EPYC, Intel Xeon).", "r²SCAN+rVV10 force constants in VASP, 4 runs (100 to 103 atoms): 502 to 657 s each on 16 vCPUs (AMD EPYC, Intel Xeon).", "r²SCAN+rVV10 elastic constants in VASP, 6 runs (100 to 103 atoms): 524 to 1,007 s each on 16 vCPUs (AMD EPYC, Intel Xeon).", "HSE06 levels in VASP, 4 runs (100 to 103 atoms): 89 to 166 s each on 16 vCPUs (AMD EPYC, Intel Xeon).", "r²SCAN optical spectrum in VASP, 4 runs (100 to 103 atoms): 446 to 707 s each on 16 vCPUs (AMD EPYC, Intel Xeon)."]}